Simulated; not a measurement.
{"formula": "BaWTeO5F2", "space_group": "P2_1/c", "property": "dielectric response", "method": {"name": "r²SCAN perturbation theory, at 0 K", "program": "dft", "known_error": "In our tests against measurements, in r²SCAN, electronic permittivities under 5, in transition metals' compounds, were typically 10% off (4 crystals), and static ones under 20 were 4% off (85, mostly measured at room temperature)."}, "notes": ["The indices and the reflectance, at normal incidence, hold well below the gap and above the vibrations, and the polarisability is by Clausius and Mossotti's relation. A single permittivity is a mean over directions, and the single index and the reflectance follow from the mean electronic permittivity. The principal indices are listed lowest first, and the birefringence is their spread.", "Tensors have x along a and y in the plane of a and b, and a Born tensor is that of the atom at its site's listed position, with a row for each direction of the field. An element's sites are numbered in the structure's order.", "The listed frequencies are harmonic, at Γ and transverse, with each degenerate set given once. Stability away from Γ wasn't calculated.", "The values leave out spin–orbit coupling.", "The remaining notes are on the crystal's structure and ground state.", "In a wide-gap oxide of Ti, V, Nb, Ta, Mo or W, the gap in r²SCAN is typically 0 to 15% below the measured edge of absorption, by our tests."], "values": {"static_permittivity": 17.0, "electronic_permittivity": 3.61, "ionic_permittivity": 13.4, "refractive_index": 1.9, "principal_refractive_indices": [1.743, 1.933, 2.016], "birefringence": 0.273, "reflectance_below_the_gap": 0.096, "electronic_polarisability_Å3_per_formula_unit": 17.0, "static_permittivity_tensor": [[11.0, 0, -6.9], [0, 16.5, 0], [-6.9, 0, 23.5]], "electronic_permittivity_tensor": [[3.14, 0, -0.31], [0, 3.74, 0], [-0.31, 0, 3.96]], "born_charges_e": [{"site": "Ba", "mean": 2.87, "tensor": [[2.87, -0.02, 0.23], [0.1, 2.86, 0.16], [0.28, 0.16, 2.89]]}, {"site": "W", "mean": 5.81, "tensor": [[5.25, 0.35, -0.9], [0.78, 5.7, -1.83], [-1.49, -1.35, 6.48]]}, {"site": "Te", "mean": 4.45, "tensor": [[2.85, 0.37, -0.94], [0.8, 5.03, 0.99], [-0.94, 0.13, 5.48]]}, {"site": "O1", "mean": -1.5, "tensor": [[-2.08, 0.07, -0.7], [-0.05, -0.97, -0.21], [-0.72, -0.01, -1.46]]}, {"site": "O2", "mean": -1.94, "tensor": [[-1.24, -0.08, 0.34], [-0.37, -3.56, -0.31], [0.26, -0.95, -1.01]]}, {"site": "O3", "mean": -2.66, "tensor": [[-1.68, -0.83, 1.1], [-0.84, -1.97, 1.93], [0.82, 1.51, -4.32]]}, {"site": "O4", "mean": -1.85, "tensor": [[-1.27, 0.27, 0.1], [0.78, -2.01, -0.67], [0.53, -0.72, -2.29]]}, {"site": "O5", "mean": -2.3, "tensor": [[-1.85, 0.71, 1.22], [1.45, -1.95, -0.88], [1.63, -0.62, -3.09]]}, {"site": "F1", "mean": -1.47, "tensor": [[-1.66, 0.23, -0.48], [0.22, -1.14, -0.04], [-0.4, 0.12, -1.61]]}, {"site": "F2", "mean": -1.42, "tensor": [[-1.19, 0.29, 0.02], [0.31, -1.99, -0.12], [0.02, -0.15, -1.07]]}], "infrared_active_frequencies_cm-1": [48, 53, 60, 68, 69, 73, 76, 77, 102, 112, 112, 126, 129, 130, 140, 148, 156, 160, 163, 188, 188, 200, 202, 203, 216, 255, 265, 287, 289, 303, 306, 314, 330, 355, 366, 369, 373, 377, 383, 400, 405, 443, 446, 466, 471, 489, 498, 597, 605, 642, 719, 753, 772, 830, 846, 924, 928], "permittivity_that_each_adds": [0.03, 0.25, 0.14, 1.02, 0.0, 0.29, 0.15, 0.08, 0.46, 0.57, 0.86, 0.14, 0.64, 0.05, 0.2, 0.42, 0.39, 2.29, 0.0, 0.15, 0.01, 0.29, 1.11, 0.2, 0.2, 0.15, 0.6, 0.08, 0.04, 0.03, 0.16, 0.0, 0.41, 0.06, 0.05, 0.16, 0.11, 0.06, 0.02, 0.2, 0.0, 0.29, 0.11, 0.01, 0.02, 0.0, 0.19, 0.11, 0.37, 0.01, 0.03, 0.01, 0.0, 0.07, 0.05, 0.02, 0.01], "other_optical_frequencies_cm-1": [44, 49, 56, 61, 71, 77, 82, 86, 89, 93, 100, 105, 114, 120, 122, 135, 153, 157, 158, 165, 193, 196, 197, 210, 216, 230, 244, 251, 257, 270, 286, 298, 310, 313, 323, 323, 344, 358, 364, 365, 372, 378, 423, 432, 454, 456, 472, 497, 538, 552, 602, 649, 673, 688, 718, 743, 841, 868, 924, 933], "highest_polar_longitudinal_frequency_cm-1": 939}, "structure": {"cell": {"a": 5.488, "b": 9.968, "c": 12.33, "beta": 115.14}, "sites": [["Ba", "4e", 0.0793, 0.044, 0.3378], ["W", "4e", 0.3875, 0.2349, 0.641], ["Te", "4e", 0.4287, 0.6114, 0.5714], ["O", "4e", 0.2657, 0.736, 0.7684], ["O", "4e", 0.2885, 0.0984, 0.15], ["O", "4e", 0.2925, 0.1617, 0.7588], ["O", "4e", 0.2897, 0.5147, 0.408], ["O", "4e", 0.4083, 0.2495, 0.9852], ["F", "4e", 0.0002, 0.6715, 0.9718], ["F", "4e", 0.4163, 0.0309, 0.5999]], "relaxed_in": "r²SCAN", "starting_structure": "a measured one from the Crystallography Open Database"}, "ground_state": {"method": "r²SCAN", "program": "dft", "energy_above_hull_meV_per_atom": 0, "magnetic_order": "none"}, "notes_on_the_results": {"notes": ["Of the 13.4 that the ions add to the mean permittivity, 2.29 comes from the vibration at 160 cm⁻¹ (kinetic energy 35% O, 34% Te and 23% F) and 1.11 from that at 202 cm⁻¹ (54% F and 28% O). The lowest vibration that adds 0.1 or more is at 53 cm⁻¹ (31% W, 30% Ba, 22% O and 15% F), and adds 0.25. The polar vibrations' mean frequency, weighted by what each adds and taken over inverse squares, is 125 cm⁻¹.", "The lowest optical vibration's kinetic energy is 39% W, 30% Ba, 19% O and 10% Te, and the highest one's 95% O.", "The structure's symmetry forbids piezoelectricity."]}, "run_times": {"this_property": ["r²SCAN DFPT Γ-point phonons, permittivity and Born charges with their ground state (40 atoms, 16 k-points, further k-points of its own for the field's response): 2.2 min on 16 vCPUs (AMD EPYC)."]}}